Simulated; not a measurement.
{"formula": "AcInO2Se", "space_group": "P2_1/m", "property": "Bader charges", "method": {"name": "r²SCAN, with Bader's analysis of the density", "program": "our DFT code", "known_error": "In our tests on over 100 crystals, our DFT code's and VASP's mean charges of an element differed by 0.01 e in the median, and by about 0.3 e at most, in perchlorates, where our DFT code's match a calculation with all the electrons."}, "notes": ["Sites are numbered by element in the order of the structure's list, and are given only where an element's atoms differ by 0.05 e or more.", "A Bader charge is not an oxidation state: in a salt it's usually smaller, and in an alloy it also counts how the atoms share the space.", "Our own script averages the atoms' charges, and gives any maximum of the density on a bond between two like atoms of a non-metal or metalloid to those atoms.", "The values leave out spin–orbit coupling.", "The remaining notes are on the crystal's structure and ground state.", "The gap of an oxide of Zn, Cd, In or tetravalent Sn in r²SCAN is often half the real one."], "values": {"mean_charges_e": {"In": 1.7, "Ac": 2.21, "O": -1.37, "Se": -1.17}, "charges_of_unlike_sites_e": {"O1": -1.33, "O2": -1.41}, "mean_basin_volumes_Å3": {"In": 16.2, "Ac": 23.9, "O": 15.9, "Se": 43.1}}, "structure": {"cell": {"a": 6.812, "b": 4.307, "c": 7.854, "beta": 93.58}, "sites": [["In", "2e", 0.1014, 0.25, 0.1403], ["Ac", "2e", 0.2182, 0.25, 0.6195], ["O", "2e", 0.0112, 0.25, 0.8805], ["O", "2e", 0.9572, 0.25, 0.3742], ["Se", "2e", 0.4527, 0.25, 0.2624]], "relaxed_in": "r²SCAN", "starting_structure": "a calculated one from the Alexandria database"}, "ground_state": {"method": "r²SCAN", "program": "our DFT code", "energy_above_hull_meV_per_atom": 55, "magnetic_order": "none"}, "run_times": {"this_property": ["Our DFT code, r²SCAN single point with Bader charges (10 atoms, 168 k-points): 29 s on 4 vCPUs (Intel Xeon)."]}}